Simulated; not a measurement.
{"formula": "EuNiSi2", "space_group": "Cmcm", "property": "surface energy and work function", "of": {"face": "(0 0 1)", "termination": "EuNiSi2, with EuNiSi2 at 2.01 Å beneath it as cut"}, "method": {"name": "r²SCAN on a slab", "program": "dft", "known_error": "In our r²SCAN tests on four faces of Fe and Ni, work functions were 0.25 to 1.0 eV too low, and Fe's mean surface energy matched measurement; other magnets' are untested."}, "notes": ["The slab was started in the crystal's magnetic order, and no other was tried at the face.", "The surface stress is rough: in our test on one face of a metal, it went from 0.8 to 1.9 N/m with the mesh and the thickness.", "The moments are sizes, for each element's outermost atoms, however deep those lie. Each is within a sphere whose radius is about 0.4 of its atom's shortest bond, so a change in that bond at the face changes the value by that alone.", "The cut breaks 17.6 Eu–Si (3.08 Å), 11.7 Eu–Ni (3.13 Å), 5.9 Ni–Si (2.31 Å) and 2.9 Si–Si (2.42 Å) bonds per nm², for the two new faces together.", "The slab is bare and stoichiometric. A learned potential (PET-OMat) chose its cut and starting positions, from which r²SCAN relaxed it. A reconstruction may have been missed, and no other thickness was tried.", "The remaining notes are on the crystal's structure and ground state.", "r²SCAN puts Eu's filled 4f levels too high, which narrows the gap of a compound of divalent Eu or closes it, and its volume can be 5% too small. It also binds trivalent Eu too weakly, by about 0.6 eV for each Eu atom beyond its usual error, in our test against measurement.", "r²SCAN can choose the wrong magnetic order in a metal."], "values": {"surface_energy_J_per_m2": 1.35, "work_function_eV": 3.81, "tensile_surface_stress_averaged_over_directions_N_per_m": 2.1, "outer_atoms_move_out_from_slab_middle_A": {"Si": -0.02, "Eu": 0.18, "Ni": -0.02}, "moment_within_spheres_of_topmost_atoms_μB": {"Eu": 6.79}, "their_moment_within_spheres_in_the_crystal_μB": {"Eu": 6.65}}, "structure": {"cell": {"a": 4.15, "b": 16.455, "c": 4.015}, "sites": [["Eu", "4c", 0, 0.1074, 0.25], ["Ni", "4c", 0, 0.319, 0.25], ["Si", "4c", 0, 0.4585, 0.25], ["Si", "4c", 0, 0.7504, 0.25]], "relaxed_in": "r²SCAN", "starting_structure": "a calculated one from the Materials Project", "slab": {"atoms": 48, "thickness_A": 12.0, "surface_cell": {"a": 8.3, "b": 8.49, "gamma": 75.8}}}, "ground_state": {"method": "r²SCAN", "program": "dft", "energy_above_hull_meV_per_atom": 0, "magnetic_order": "antiferromagnetic"}, "run_times": {"this_property": ["The learned potential PET-OMat, first guess at the structure, which DFT may not use (16 atoms): 8 s on 4 vCPUs (AMD EPYC).", "The learned potential PET-OMat, screening and relaxations of candidate slabs, 4 runs: from 29 s (at most 96 atoms, 1 face) to 2.9 min (at most 96 atoms, 12 faces) on 16 vCPUs (AMD EPYC), summing to 5.4 min.", "r²SCAN relaxation in a fixed cell, 4 runs (spin-polarised, cell with vacuum): from 99 s (48 atoms, 25 k-points, 4 steps) to 3.1 min (32 atoms, 49 k-points, 6 steps) on 16 vCPUs (AMD EPYC), summing to 8.9 min.", "r²SCAN single point, 7 runs (spin-polarised): from 81 s (16 atoms, 800 k-points) to 3.2 min (32 atoms, 100 k-points, cell with vacuum) on 16 vCPUs (AMD EPYC), summing to 16 min.", "Together these used 8.2 vCPU-hours.", "These runs were for 4 cuts of its faces together."]}}